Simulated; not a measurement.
{"formula": "ErNiBC", "space_group": "P4/nmm", "property": "Seebeck coefficient against doping and temperature", "of": {"carriers": "electrons"}, "method": {"name": "Boltzmann equation at a constant relaxation time, on HSE06's bands without spin–orbit coupling, as our own script fitted them to its levels and r²SCAN's", "program": "Our DFT code and BoltzTraP2 26.3.1", "known_error": "In our tests on five undoped semimetals at 300 K, it had the wrong sign in two, and missed the measured coefficients by 8 to 79 μV/K, while it gave another, Fe₂VAl, a false gap of about 1 eV. In later tests with our DFT code on ScAs and WSi₂, whose bands overlap by over 1 eV, it had the right signs, and missed their small coefficients by up to 7 μV/K. Our only test on a doped crystal whose bands overlap by over 0.1 eV in r²SCAN was Cu₃SbSe₄, which is really a semiconductor, and there it missed measured coefficients by up to 370 μV/K. Those tests were with spin–orbit coupling."}, "notes": ["Each mass is that of one parabolic band with as many electrons and the same conductivity or Seebeck coefficient. Those are of the electrons alone, and count the undoped crystal's own among them.", "The values without an axis are for grains of all orientations side by side.", "While one sign of carrier conducts, the coefficient depends on how the relaxation time changes with energy, and not on its length. The second set of values has scattering in proportion to the density of states, which in doped crystals missed measurements by more, nearly always falling short, and sometimes had the wrong sign. Among undoped semimetals it had the measured sign in CoSi, NbP, NbAs, TaAs and ScAs, but on r²SCAN's bands not in Fe₂VAl.", "Doping only moves the Fermi level in the static crystal's bands, which is crude at 10²¹ per cm³. Phonon drag and polarons are left out, and whether the crystal can be so doped or so heated isn't calculated.", "The remaining notes are on the crystal's structure and ground state.", "Er is calculated as trivalent, with its 4f electrons held in the core, so their moment and levels are left out. Its PAW file is pslibrary's, regenerated with an added f projector that was set by agreement with VASP."], "caution": "Some of these results are doubtful; see the notes after them.", "values": {"seebeck_coefficient_microvolt_per_K": null}, "structure": {"origin_choice": 2, "cell": {"a": 3.531, "c": 7.51}, "sites": [["Er", "2c", 0.25, 0.25, 0.336], ["Ni", "2a", 0.75, 0.25, 0], ["B", "2c", 0.25, 0.25, 0.8532], ["C", "2c", 0.25, 0.25, 0.6547]], "relaxed_in": "r²SCAN", "starting_structure": "a calculated one from the Open Quantum Materials Database"}, "ground_state": {"method": "r²SCAN", "program": "our DFT code", "energy_above_hull_meV_per_atom": 0, "magnetic_order_without_4f_moments": "none"}, "notes_on_the_results": {"notes": ["The fit to HSE06's levels misses by more than our check allows. So the figures are only a guide, and aren't counted as this crystal's values.", "The bands are r²SCAN's, corrected by a fit to HSE06's own levels at 104 k-points. Near the edges the fit misses a point that is left out of it by about 33 meV, on average.", "The bands have an overlap of 1.65 eV, against an overlap of 1.23 eV in r²SCAN. A narrow gap or an overlap can change much with the method, and these results with it. The 4f electrons of Er are held in the core. That leaves out their moments, which would scatter the carriers, and their levels, which may lie in the gap and trap them.", "Within 0.3 eV of their bottom, the conduction bands have minima at A (one valley, shared by 2 bands). Near the conduction band's bottom the fit misses one of HSE06's own levels by 60 meV, so a valley there may be only the fit's, and the electrons' masses and coefficients may be well off. Valleys with a barrier of under 15 meV between them count as one.", "These bands leave out spin–orbit coupling, which our DFT code can't give with the PAW files that we made to hold 4f in the core. It would change the coefficient wherever it splits or moves a band's edge, and may well split the electrons', which several bands share. In VASP's r²SCAN, the bands have an overlap of 1.23 eV with it, and an overlap of 1.16 eV without.", "BoltzTraP2 interpolated the bands from 758 k-points that symmetry leaves distinct, and misses further points in and around the overlap by about 6 meV.", "If the real crystal has a gap, even HSE06 may leave it too narrow or closed, since the structure was relaxed without one, which can move the bonds that set it.", "The undoped crystal's own electrons and holes change the coefficient by 10 μV/K or more up to 10²¹ per cm³ at 300 K, up to 10²¹ at 600 K and up to 10²¹ at 900 K, and the second set's often at heavier doping and lower temperature too. Those values, of which some even have their sign reversed, hang on the overlap, and on giving electrons and holes the same relaxation time.", "The undoped values hang on the overlap, and the coefficient above all on the assumption that electrons and holes have the same relaxation time. At 300, 600 and 900 K the two sets disagree even in its sign, so the bands alone don't settle it.", "The highest power factor is sought among the dopings of 10¹⁷ to 10²¹ per cm³ that give the coefficient the carriers' own sign, and leave the Fermi level within 0.5 eV of the overlap. At 300, 600 and 900 K it is still rising at one of those limits. At 300, 600 and 900 K its coefficient is under 100 μV/K in size, so the carriers' own conduction of heat would leave a poor thermoelectric."]}, "run_times": {"this_property": ["Our DFT code, r²SCAN single point with band energies, 7 runs (8 atoms, 576 k-points): from 15 s (bands at 50 k-points) to 39 s (bands at 252 k-points) on 4 vCPUs (Intel Xeon), summing to 2.9 min.", "Our DFT code, r²SCAN single point with band energies (8 atoms, 576 k-points, bands at 261 k-points): 11 s on 16 vCPUs (Intel Xeon).", "Gaussian-process model of a hybrid's correction to the bands, 5 runs: 1 to 2 s each on 4 vCPUs (AMD EPYC), summing to 7 s.", "Our DFT code, HSE06 single point with band energies, 4 runs (8 atoms, 72 k-points, light settings): from 69 s (bands at 20 k-points) to 4.7 min (bands at 28 k-points) on 16 vCPUs, summing to 9.3 min.", "BoltzTraP2, band interpolation and Boltzmann transport (8 atoms, 13 bands, 758 irreducible k-points): 31 s on 4 vCPUs (AMD EPYC).", "BoltzTraP2, band interpolation and search for valleys (8 atoms, 13 bands, 758 irreducible k-points): 24 s on 4 vCPUs (AMD EPYC).", "Together these used 2.8 vCPU-hours."]}}